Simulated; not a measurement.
{"formula": "Ca8Pd2Au3", "space_group": "Cmmm", "property": "optical response and colour of a metal", "method": {"name": "r²SCAN", "program": "dft", "known_error": "In our tests on 21 metals, its reflectance near 633 nm missed the measured one by 4 percentage points in the median, but by 19 to 28 in copper, TiN and AuAl₂, and in an earlier test by 38 in VN."}, "notes": ["The spectrum is that of independent particles, without local fields or spin–orbit coupling. The free electrons' damping isn't calculated, but taken as 0.1 eV. The transitions between bands are smeared by 0.1 eV, and their lifetimes, which would smooth peaks and dips, are left out.", "A reflectance is a flat surface's at normal incidence, and the colour is that of its mirror reflection in daylight. They and ε are means over polarisations. The film is free-standing and has that mean ε, and the sunlight is AM1.5G. The sphere is far smaller than the wavelength, and a value for a range is a mean over photon energy.", "r²SCAN puts the filled d bands of Au too high, so any transitions from them begin too low, in a true metal by some tenths of an eV.", "The lowest plasmon is taken as the first energy at which ε₁ rises through zero with an ε₂ under 2, or under 5 if that zero is sharp. The strongest peak of energy loss can lie far higher. Over 8 eV ε₁ often grazes zero, so the plasmon can be many eV wide, and another zero could have counted. Its energy hasn't been tested against measurement."], "values": {"unscreened_plasma_energy_of_free_electrons_eV": 2.65, "least_unscreened_plasma_energy_over_polarisations_eV": 2.5, "polarisation_of_plasmon_and_onset": "none, as they are those of the mean ε", "lowest_plasmon_eV": 10.26, "interband_onset_eV": null, "reflectance_percent": {"450 nm": 55, "550 nm": 65, "633 nm": 73, "650 nm": 73}, "permittivity_at_633_nm": {"ε1": -11, "ε2": 8.0}, "interband_ε2": {"0.5 eV": 72, "0.75 eV": 53, "1 eV": 36, "1.25 eV": 31, "1.5 eV": 21, "2 eV": 7.3, "3 eV": 3.1, "5 eV": 3.9}, "plasmonic_quality_−ε1/ε2_at_633_nm": 1.4, "colour_CIELAB": {"L*": 85, "a*": 0, "b*": 10, "C*": 10}, "sunlight_absorbed_by_an_opaque_piece_percent": 34, "daylight_through_a_10_nm_film_percent": 49, "width_of_hyperbolic_range_eV": 0.0, "absorption_of_a_small_sphere_in_water_um2_per_um3": {"400 to 700 nm": 49, "700 to 1350 nm": 4.8}, "mean_interband_ε2_from_800_to_2500_nm": 41}, "structure": {"cell": {"a": 10.09, "b": 14.15, "c": 5.051}, "sites": [["Ca", "4i", 0, 0.1274, 0], ["Ca", "4i", 0, 0.3749, 0], ["Ca", "8q", 0.2492, 0.1259, 0.5], ["Pd", "4j", 0, 0.2523, 0.5], ["Au", "2c", 0.5, 0, 0.5], ["Au", "4g", 0.2466, 0, 0]], "relaxed_in": "r²SCAN", "starting_structure": "a calculated one from the Alexandria database"}, "ground_state": {"method": "r²SCAN", "program": "dft", "energy_above_hull_meV_per_atom": 66, "magnetic_order": "none"}, "notes_on_the_results": {"notes": ["The free electrons' plasma energy is 2.65 eV (2.8 along a, 2.5 along b and 2.7 along c). The mean ε₁ first rises through zero at 3.45 eV, but with an ε₂ of 2.9 that is too damped to count as a plasmon. With such a loss a zero counts only if its width is under a fifth of its energy, and this one's width is 1.45 eV. The lowest zero that is sharp, or has little loss, is the plasmon at 10.26 eV.", "Up to 8 eV, the mean ε₂ of the transitions between bands has a local peak of 4.3 at 5.3 eV. It is already over 1 at 0.3 eV, the lowest energy that is looked at, so no onset is given. A clear window, in which it stays under 1 just above the plasmon, is looked for only where the plasmon lies under 5 eV.", "At 633 nm, depending on the polarisation, it reflects 73% along a, 75% along b and 71% along c, a contrast of 4 points.", "Between 0.5 and 5 eV, a small sphere of it in water absorbs with its most prominent peak at 2.75 eV, where its cross-section for each volume is 95 μm² per μm³ and ε is −3.0 + 2.4i for the polarisation that absorbs most. The sphere's plasmon needs ε₁ near −3.5 and a small ε₂.", "From 3.29 eV to 3.72 eV, ε₁ is negative for one polarisation and positive for another, and that is the widest of several such stretches. But to count as hyperbolic it has to be larger in size than ε₂ in both, and no such range is 0.05 eV wide. Within that stretch it comes nearest at 3.51 eV, where ε is 0.88 + 3.0i along a, −0.72 + 2.4i along b and 0.51 + 3.6i along c."]}, "run_times": {"this_property": ["r²SCAN single point with independent-particle optics (13 atoms, 180 k-points, 90-point k-mesh for the optics, 239 bands, k·p interpolation between the k-points): 8.6 min on 4 vCPUs (Intel Xeon)."]}}